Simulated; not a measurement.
{"formula": "Cd2Sn2Sb3P", "space_group": "C2", "property": "surface energy and work function", "of": {"face": "(0 0 1)", "terminations": ["half a plane of Cd, with Sb at 0.47 Å beneath it as cut", "half a plane of Cd, with Sb at 0.91 Å beneath it as cut"]}, "method": {"name": "r²SCAN+rVV10 on a slab", "program": "dft", "known_error": "In our r²SCAN tests, work functions were 0.2 eV too low on average and up to 0.7 (37 faces of 16 crystals), and five elements' mean surface energies within 21% of measurement; compounds' are untested."}, "notes": ["The surface stress is rough: in our test on one face of a metal, it went from 0.8 to 1.9 N/m with the mesh and the thickness.", "The cut leaves half of one plane on each side, and a face that ends in a whole plane can have very different values.", "The cut breaks 5.6 Cd–Sb (2.80 to 2.84 Å), 2.2 Sn–Sb (2.83 Å) and 1.1 Cd–P (2.56 Å) bonds per nm², for the two new faces together.", "The slab's two sides differ, so its energy and stress are their means, and any pair of numbers is in the order of the terminations.", "The slab is bare and stoichiometric. A learned potential (PET-OMat) chose its cut and starting positions, from which r²SCAN+rVV10 relaxed it, with its middle held. A reconstruction may have been missed, and no other thickness was tried.", "The values leave out spin–orbit coupling."], "caution": "Some of these results are doubtful; see the notes after them.", "structure": {"cell": {"a": 13.976, "b": 6.402, "c": 6.34, "beta": 116.14}, "sites": [["Cd", "4c", 0.1145, 0, 0.841], ["Sn", "4c", 0.121, 0.4638, 0.3845], ["Sb", "2a", 0, 0.7268, 0], ["Sb", "4c", 0.2497, 0.7253, 0.758], ["P", "2b", 0, 0.2407, 0.5]], "relaxed_in": "r²SCAN+rVV10", "starting_structure": "a calculated one from the Open Quantum Materials Database", "slab": {"atoms": 48, "thickness_A": 17.1, "surface_cell": {"a": 6.4, "b": 13.98, "gamma": 90.0}}}, "values": {"mean_surface_energy_J_per_m2": 0.67, "work_function_eV": [4.47, 3.92], "mean_tensile_surface_stress_averaged_over_directions_N_per_m": 0.8, "outer_atoms_move_out_from_slab_middle_A": [{"Cd": -0.93}, {"Cd": -1.09}]}, "ground_state": {"method": "r²SCAN+rVV10", "program": "dft", "energy_above_hull_meV_per_atom": 17, "magnetic_order": "none"}, "notes_on_the_results": {"notes": ["Relaxing forms new Sb–Sb bonds of 2.93 Å.", "It moves Cd atoms by up to 1.3 Å, so the values are of a face that has rearranged, and may no longer end as it was cut.", "Another cut of this face gives 0.62 J/m², as the mean of its two sides.", "Another cut of this face gives 0.57 J/m².", "The remaining notes are on the crystal's structure and ground state.", "In r²SCAN+rVV10, a gap as narrow as this crystal's is often half the real one, or less."]}, "run_times": {"this_property": ["The learned potential PET-OMat, first guess at the structure, which DFT may not use (8 atoms): 13 s on 4 vCPUs (Intel Xeon).", "The learned potential PET-OMat, screening and relaxations of candidate slabs, 4 runs (at most 112 atoms): from 48 s (1 face) to 7.3 min (15 faces) on 16 vCPUs, summing to 9.8 min.", "r²SCAN+rVV10 relaxation in a fixed cell, 6 runs (cell with vacuum): from 80 s (32 atoms, 18 k-points, 5 steps) to 9.0 min (48 atoms, 18 k-points, 16 steps) on 16 vCPUs (AMD EPYC), summing to 22 min.", "r²SCAN+rVV10 single point, 9 runs: from 62 s (8 atoms, 864 k-points) to 3.4 min (48 atoms, 36 k-points, cell with vacuum) on 16 vCPUs, summing to 16 min.", "r²SCAN+rVV10 single point (8 atoms, 864 k-points): 2.8 min on 4 vCPUs (Intel Xeon 6975P-C).", "r²SCAN+rVV10 single point with band energies, 2 runs (bands at 14 k-points, cell with vacuum): 99 s (32 atoms, 45 k-points) and 3.8 min (48 atoms, 36 k-points) on 16 vCPUs (AMD EPYC).", "Together these used 14 vCPU-hours.", "These runs were for 6 cuts of its faces together."]}}